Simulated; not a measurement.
{"formula": "Rb3Bi2NpSe6", "space_group": "C2/m", "property": "Mössbauer parameters", "of": {"nucleus": "237Np"}, "method": {"name": "r²SCAN+rVV10", "program": "dft", "known_error": "In our tests its isomer shifts missed 6 measured ones by 6 mm/s on average, of a range of 92."}, "notes": ["The parameters are for atoms at rest. They are calculated with harder PAW data than usual. Velocities are for the γ ray of 59.54 keV. The coupling is eQVzz, for the ground level's tabulated quadrupole moment Q of +3886 mb (Stone, IAEA, INDC(NDS)-0833, 2021).", "The isomer shift is against NpAl₂, from the density at the nucleus by a straight line that is fitted to the measured shifts of 6 sites. So few sites, of which only one is in a metal, make the known error itself unsure. The one of Np(VI) was missed by 16 mm/s when it was left out of the fit. We haven't compared this nucleus's calculated couplings with measured ones.", "Spin–orbit coupling is left out, which can move the gradients at and beside Bi and Np. In our tests it moved some heavy elements' by next to nothing, and Bi's in Bi₂Se₃ by over half.", "The gradients are those of the magnetic state, whose order, uneven filling of the orbitals or slight distortion can give a site a gradient or an asymmetry that the structure's symmetry forbids.", "The remaining notes are on the crystal's structure and ground state.", "A partly filled 5f shell has several states in r²SCAN, and a calculation can end in one that is up to 0.1 eV per atom above the lowest, with another gap and another ranking of the magnetic orders.", "The ground state's moments on neptunium are the spins alone, without the orbital moments that spin–orbit coupling brings. The real moments on neptunium, and their order, may be quite different, or they may vanish.", "r²SCAN puts the filled 5f levels of neptunium too high and the empty ones too low, so the real gap may be much wider than r²SCAN's.", "The ground state's band edges weren't searched for again with spin–orbit coupling, so its gap with that may be too wide. The ground state's two gaps alone don't show whether spin–orbit coupling has inverted the bands.", "With spin–orbit coupling a gap in r²SCAN+rVV10 is usually too narrow, unless the bands are inverted, so it needn't be nearer the real one than the gap without.", "r²SCAN+rVV10 can choose the wrong magnetic order, or give one to a crystal that really has none."], "values": {"sites": {"Np": {"isomer_shift_mm_per_s": 23, "quadrupole_coupling_mm_per_s": null}}}, "structure": {"cell": {"a": 7.452, "b": 12.906, "c": 8.309, "beta": 107.39}, "sites": [["Rb", "2a", 0, 0, 0], ["Rb", "4g", 0, 0.3328, 0], ["Bi", "4h", 0, 0.1666, 0.5], ["Np", "2d", 0, 0.5, 0.5], ["Se", "4i", 0.2351, 0, 0.7046], ["Se", "8j", 0.2347, 0.3335, 0.7044]], "relaxed_in": "r²SCAN+rVV10", "starting_structure": "a calculated one from the Alexandria database"}, "ground_state": {"method": "r²SCAN+rVV10", "program": "dft", "energy_above_hull_meV_per_atom": 0, "magnetic_order": "antiferromagnetic"}, "notes_on_the_results": {"notes": ["At Np the calculation gives a quadrupole coupling eQVzz of +11.49 mm/s, from Vzz = +5.87 at 57° to its shortest bond (to Se) and η = 0.02, with Vzz in 10²¹ V/m².", "No quadrupole coupling is given as a value, since the f shell may be partly filled, and this calculation can't be relied on for which of its orbitals are filled.", "No hyperfine field is given, since at Np it usually comes mostly from the 5f electrons' orbital moment, which needs spin–orbit coupling."]}, "run_times": {"this_property": ["r²SCAN+rVV10 single point with electric field gradients (24 atoms, 64 k-points, spin-polarised, 800 eV cutoff): 6.4 min on 32 vCPUs (Intel Xeon)."]}}